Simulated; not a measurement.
{"material": "amorphous Zn₆₅Sn₂₂Al₁₃ oxide", "family": "amorphous oxide semiconductors", "design": {"base": "Zn", "second": "Al", "second_percent": 13, "third": "Sn", "third_percent": 22, "fourth": null, "fourth_percent": 0}, "nominal_atomic_percent": {"Al": 5.69, "O": 56.24, "Sn": 9.63, "Zn": 28.45}, "method": "One cell of this glass, which learned potentials quenched from the melt and DFT then relaxed. One cell's values scatter about the glass's. Springs kept the hot anions from pairing. So fast a quench leaves more disorder than a real glass has, and the composition may really crystallise or unmix. VASP then calculated the cells in r²SCAN+rVV10 at one k-point, without spin. A cell counts as relaxed if no force is over 0.15 eV/Å. A learned potential proposes how the ions follow a strain or a field, and directions in which it slides are pinned. That can leave one cell's modulus a fifth too high. The moduli are Voigt's averages, an upper bound. Neighbours are counted within 1.32 times the cation's usual distance to its three nearest anions, and their means are over the cations. The mean bond length averages each kind of bond's median. The formation energy is from the elements' crystals and molecules, whose runs had their own cutoff and k-meshes, with no correction. The electrons' responses are plain r²SCAN's. ε∞ is from our DFT code, by perturbation theory on a 3×3×3 mesh, with the cells as VASP had relaxed them. The ions' part of κ is VASP's, with Born charges from a finite field at one k-point. The spectrum is VASP's, of independent electrons on a 3×3×3 mesh, with the empty bands raised by HSE06's shift. Tauc's line is fitted where α is 30,000 to 200,000 per cm, and no gap is given where it ends well below the cells' lowest transitions. The index is at 633 nm, from our DFT code's ε∞, with that spectrum's dispersion.", "check_against_measurements": {"summary": "Against measurements on dense films and bulk glasses of oxides and oxynitrides, this method's mean error, and its root-mean-square error in a change, were: density 1% low and 5% (45 cases); Young's modulus 18% low and 21% (29 cases); index 1% high and 3% (34 cases); dielectric constant κ 3% low and 37% (76 cases); Tauc gap 13% low and 23% (31 cases, and 1 with no value). Over amorphous materials of all sorts, they were 1% high and 2% for 50 bond lengths, and 1% high and 13% for 53 coordination numbers. No formation energy or thermal conductivity was compared. Those cases had ε∞ from VASP's finite field at one k-point, so the index and κ with our DFT code's ε∞ haven't been compared with measurements.", "properties": {"density": {"bar": "met", "least_change_taken_as_resolved": "12%"}, "Young's modulus": {"bar": "missed, with an error in a change of 21% (23% among films), against a bar of 11% and 64% for predicting no change", "least_change_taken_as_resolved": "26%"}, "refractive index": {"bar": "missed, with an error in a change of 4.1% among films, against a bar of 3.5% and 19% for predicting no change", "least_change_taken_as_resolved": "7%"}, "dielectric constant κ": {"bar": "missed, with an error in a change of 37% (45% among films), against a bar of 15% and 90% for predicting no change", "least_change_taken_as_resolved": "57%"}, "mean bond length": {"bar": "missed, with an error in a change of 2.7% among films, against a bar of 2% and 22% for predicting no change", "least_change_taken_as_resolved": "4%"}, "mean coordination number": {"bar": "missed, with an error in a change of 13% (15% among films), against a bar of 10% and 69% for predicting no change", "least_change_taken_as_resolved": "17%"}}}, "atoms_in_the_cell": {"Al": 6, "O": 58, "Sn": 10, "Zn": 29}, "density_g_per_cm3": 5.794, "youngs_modulus_gpa": 117.441, "mean_coordination": 4.778, "mean_bond_length_angstrom": 1.995, "formation_energy_ev_per_atom": -1.867, "static_dielectric_constant": 14.835, "refractive_index": 2.075, "bulk_modulus_gpa": 121.284, "shear_modulus_gpa": 43.867, "electronic_dielectric_constant": 4.107, "hse06_gap_between_levels_at_gamma_ev": 2.443, "failures": [], "structure_from_the_learned_potential": {"cubic_cell_side_angstrom": 10.618, "positions_angstrom": {"Al": [[7.453, 0.352, 6.692], [1.001, 6.262, 0.593], [8.526, 3.518, 7.356], [1.555, 3.05, 1.274], [0.094, 1.373, 6.975], [1.607, 6.008, 3.459]], "O": [[0.468, 8.113, 8.648], [8.165, 9.927, 8.005], [4.641, 5.191, 5.525], [4.387, 2.148, 7.009], [10.095, 7.071, 0.235], [8.03, 5.583, 1.557], [3.314, 9.36, 1.272], [6.953, 4.442, 7.08], [5.783, 10.213, 9.974], [0.336, 10.161, 0.709], [3.265, 9.832, 6.115], [9.352, 3.516, 5.7], [4.49, 8.056, 4.323], [8.759, 2.691, 0.316], [5.963, 10.21, 2.757], [3.011, 7.245, 7.536], [1.302, 1.774, 5.742], [6.168, 7.618, 7.046], [3.124, 9.837, 9.034], [1.935, 4.467, 7.055], [3.182, 1.899, 9.482], [9.356, 0.715, 5.912], [0.617, 5.322, 9.395], [5.752, 10.343, 7.387], [7.981, 8.348, 1.844], [5.337, 7.516, 9.678], [1.51, 4.224, 3.93], [7.997, 7.687, 9.611], [5.901, 2.248, 9.495], [0.759, 2.165, 10.559], [6.103, 2.037, 1.673], [5.663, 4.238, 3.216], [9.24, 6.654, 6.936], [7.718, 1.91, 7.597], [1.77, 6.94, 4.954], [9.053, 0.544, 3.202], [3.363, 5.669, 2.962], [8.371, 0.108, 0.264], [0.476, 9.013, 6.16], [3.223, 3.331, 1.417], [9.277, 8.363, 4.219], [0.576, 4.533, 1.168], [5.762, 4.584, 0.297], [10.173, 2.731, 8.002], [4.243, 4.827, 8.563], [1.248, 7.128, 2.138], [3.66, 1.843, 4.025], [2.688, 6.488, 10.564], [0.633, 2.096, 2.479], [5.401, 6.999, 1.905], [7.07, 9.956, 5.3], [8.613, 3.235, 2.928], [0.744, 0.179, 8.085], [7.158, 6.485, 4.371], [1.454, 9.956, 3.635], [6.631, 2.013, 5.008], [8.704, 4.67, 8.896], [10.195, 5.875, 3.799]], "Sn": [[7.021, 3.854, 1.766], [4.667, 0.799, 8.677], [9.796, 1.11, 1.343], [8.649, 6.86, 3.024], [5.217, 6.158, 3.807], [2.004, 9.018, 7.539], [9.646, 6.62, 8.905], [10.187, 3.643, 9.824], [6.592, 8.815, 8.682], [8.548, 2.065, 4.531]], "Zn": [[6.528, 0.169, 1.034], [1.801, 1.226, 3.761], [1.53, 9.054, 1.871], [7.679, 9.555, 3.534], [6.065, 4.171, 8.934], [10.312, 4.12, 2.988], [5.616, 3.481, 5.956], [7.435, 6.255, 6.3], [10.329, 9.95, 4.556], [3.135, 3.288, 8.007], [4.127, 5.667, 1.01], [5.413, 9.051, 5.743], [9.886, 9.343, 7.71], [2.918, 5.828, 6.057], [3.709, 8.355, 10.342], [4.691, 8.804, 2.434], [3.256, 1.133, 5.846], [6.844, 6.954, 0.559], [4.659, 2.716, 0.349], [3.583, 3.71, 3.371], [9.292, 8.854, 0.417], [5.48, 1.333, 3.497], [0.792, 3.755, 5.692], [7.733, 1.423, 9.499], [1.657, 0.479, 9.842], [2.599, 8.701, 4.61], [10.422, 7.228, 5.491], [2.4, 5.762, 8.728], [4.859, 6.538, 7.963]]}}, "structure_relaxed_by_dft": {"cubic_cell_side_angstrom": 10.615, "positions_angstrom": {"Al": [[7.469, 0.349, 6.705], [1.003, 6.255, 0.604], [8.518, 3.526, 7.346], [1.56, 3.047, 1.277], [0.098, 1.363, 6.973], [1.601, 6.005, 3.468]], "O": [[0.476, 8.093, 8.641], [8.173, 9.921, 8.014], [4.652, 5.191, 5.522], [4.38, 2.147, 7.015], [10.095, 7.067, 0.245], [8.031, 5.583, 1.553], [3.298, 9.382, 1.274], [6.949, 4.455, 7.088], [5.78, 10.204, 9.979], [0.336, 10.165, 0.701], [3.279, 9.825, 6.112], [9.331, 3.516, 5.686], [4.491, 8.053, 4.323], [8.766, 2.696, 0.309], [5.949, 10.205, 2.767], [3.019, 7.238, 7.531], [1.294, 1.766, 5.73], [6.177, 7.624, 7.041], [3.133, 9.826, 9.027], [1.916, 4.466, 7.061], [3.18, 1.893, 9.489], [9.348, 0.719, 5.92], [0.622, 5.315, 9.41], [5.768, 10.345, 7.395], [7.977, 8.354, 1.839], [5.34, 7.507, 9.676], [1.51, 4.219, 3.931], [8.004, 7.685, 9.606], [5.901, 2.241, 9.486], [0.767, 2.17, 10.551], [6.111, 2.035, 1.669], [5.662, 4.252, 3.194], [9.254, 6.625, 6.938], [7.716, 1.917, 7.594], [1.769, 6.936, 4.962], [9.056, 0.54, 3.201], [3.356, 5.676, 2.968], [8.364, 0.108, 0.264], [0.479, 9.013, 6.164], [3.228, 3.334, 1.419], [9.287, 8.361, 4.214], [0.59, 4.536, 1.182], [5.766, 4.589, 0.285], [10.168, 2.729, 7.984], [4.233, 4.823, 8.563], [1.232, 7.126, 2.148], [3.65, 1.841, 4.024], [2.684, 6.502, 10.574], [0.626, 2.093, 2.471], [5.397, 7.005, 1.899], [7.077, 9.976, 5.298], [8.604, 3.217, 2.916], [0.754, 0.174, 8.085], [7.163, 6.486, 4.352], [1.447, 9.951, 3.633], [6.604, 2.042, 4.994], [8.705, 4.665, 8.896], [10.192, 5.864, 3.802]], "Sn": [[7.024, 3.853, 1.755], [4.664, 0.795, 8.676], [9.785, 1.112, 1.341], [8.663, 6.862, 3.008], [5.217, 6.163, 3.8], [2.012, 9.009, 7.533], [9.645, 6.612, 8.91], [10.197, 3.63, 9.804], [6.592, 8.812, 8.686], [8.521, 2.056, 4.526]], "Zn": [[6.521, 0.159, 1.045], [1.802, 1.219, 3.744], [1.51, 9.046, 1.868], [7.673, 9.543, 3.532], [6.066, 4.163, 8.926], [10.298, 4.105, 2.993], [5.602, 3.484, 5.973], [7.442, 6.271, 6.283], [10.317, 9.96, 4.565], [3.114, 3.282, 8.008], [4.122, 5.664, 1.009], [5.407, 9.068, 5.739], [9.886, 9.328, 7.717], [2.92, 5.814, 6.052], [3.711, 8.358, 10.347], [4.681, 8.801, 2.425], [3.25, 1.138, 5.848], [6.834, 6.934, 0.543], [4.66, 2.716, 0.345], [3.584, 3.711, 3.382], [9.288, 8.856, 0.405], [5.469, 1.335, 3.492], [0.774, 3.755, 5.688], [7.73, 1.424, 9.504], [1.658, 0.466, 9.852], [2.601, 8.7, 4.606], [10.42, 7.218, 5.491], [2.401, 5.769, 8.732], [4.867, 6.529, 7.952]]}}, "run_times": ["r²SCAN response to a field in our DFT code, 4 runs (98 to 103 atoms): 26 to 33 s each on one H100."]}